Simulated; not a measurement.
{"formula": "Pd5PtZn4", "space_group": "P4/mmm", "property": "plasma frequency and Fermi velocity", "method": {"name": "r²SCAN", "program": "The DFT code and BoltzTraP2 26.3.1", "known_error": "In our tests on 28 metals, its plasma frequencies missed the measured ones by 13% in the median and were mostly too high, most of all in the magnets Fe and FeSn, at 1.7 and 2.6 times the measured."}, "notes": ["BoltzTraP2 interpolated the bands from 387 irreducible k-points. The sums over the Fermi surface are at 300 K, without spin–orbit coupling. The plasma frequency is Drude's, unscreened. All electrons are taken to have one mean free path λ, which isn't calculated. Correlations that make electrons heavier are left out."], "structure": {"cell": {"a": 2.863, "c": 17.246}, "sites": [["Pd", "1a", 0, 0, 0], ["Pd", "2g", 0, 0, 0.1959], ["Pd", "2g", 0, 0, 0.3873], ["Pt", "1d", 0.5, 0.5, 0.5], ["Zn", "2h", 0.5, 0.5, 0.0983], ["Zn", "2h", 0.5, 0.5, 0.2946]], "relaxed_in": "r²SCAN", "starting_structure": "a calculated one from the Alexandria database"}, "values": {"plasma_frequency_eV": 6.14, "rms_fermi_velocity_1e5_m_per_s": 8.33, "resistivity_times_mean_free_path_1e-16_ohm_m2": 11.2, "lowest_plasma_frequency_eV": 6.1, "highest_plasma_frequency_eV": 6.22, "resistivity_times_mean_free_path_along_best_axis_1e-16_ohm_m2": 10.8, "resistivity_times_mean_free_path_along_worst_axis_1e-16_ohm_m2": 12.1}, "ground_state": {"method": "r²SCAN", "program": "dft", "energy_above_hull_meV_per_atom": 42, "magnetic_order": "none"}, "notes_on_the_results": {"notes": ["The plasma frequency is 6.10 eV in the ab plane and 6.22 along c, with a root mean square of 6.14. On their own k-mesh, these sums have 0.29 states per eV and atom at the Fermi level.", "The resistivity times λ is 10.8 × 10⁻¹⁶ Ω m² in the ab plane and 12.1 along c, with a harmonic mean of 11.2."]}, "run_times": {"this_property": ["r²SCAN single point with band energies (10 atoms, 392 k-points, bands at 70 k-points): 29 s on 4 vCPUs (Intel Xeon).", "r²SCAN single point with band energies, 4 runs (10 atoms, 392 k-points): from 14 s (bands at 162 k-points) to 42 s (bands at 320 k-points) on 16 vCPUs (Intel Xeon), summing to 93 s.", "BoltzTraP2, band interpolation and Boltzmann transport, 3 runs (10 atoms, 11 bands): from 17 s (387 irreducible k-points) to 21 s (162 irreducible k-points) on 4 vCPUs (Intel Xeon), summing to 59 s.", "Together these used 31 vCPU-minutes."]}}